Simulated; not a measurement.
{"formula": "Ca2Mg2NiAs3", "space_group": "P6_3/mmc", "property": "relaxed structure and formation energy", "method": {"name": "r²SCAN", "program": "dft", "known_error": "On magnetic metals in our tests, it missed measured formation enthalpies by 0.08 eV per atom and volumes by 2% on average. Its competing phases and elements may have used any of our builds. Put on one zero, their energies agreed within 0.13 meV per atom in nine of ten, but about one magnetic run in fifty ended in another state."}, "notes": ["A learned potential took the relaxation's first steps, and DFT finished it. No distortion of lower symmetry was looked for, except any that an order of spins or orbitals brings, so the crystal may be unstable against one.", "The hull is built from a list of measured and predicted phases of these elements, in the same method. Most of those were relaxed by a learned potential and then loosely by DFT, which in a few left the potential's cell as it was.", "In our tests the cohesive energies of 22 transition metals missed by 0.4 eV per atom on average, and a compound carries its elements' errors in proportion.", "The states at the Fermi level are averaged over about 0.1 eV.", "A label such as As1 counts that element's sites, in the structure's order.", "Our list of phases has no other structure of this formula, so none was compared."], "caution": "Some of these results are doubtful; see the notes after them.", "values": {"formation_energy_eV_per_atom": -1.006, "energy_above_hull_meV_per_atom": 45, "cohesive_energy_eV_per_atom": 3.61, "band_gap_eV": 0.0, "states_at_fermi_level_per_eV_per_atom": 0.31, "unenhanced_sommerfeld_coefficient_mJ_per_K2_per_mol_of_atoms": 0.74, "density_g_per_cm3": 3.97, "volume_Å3_per_atom": 21.56, "magnetic_order": "ferromagnetic", "kind_of_order_is_decided_in_this_method": false, "net_moment_μB_per_formula_unit": 0.48, "dimensions_of_bonding": 3, "is_polar": false, "nearest_neighbours_Å": {"Ni–As": 2.43, "Mg–As": 2.58, "Ca–As": 3.04}, "neighbours": {"Ca": "6 As (3 at 3.04 and 3 at 3.15 Å) and 3 Ni at 3.15 Å [CaAs₆ octahedron, angles 84 to 94°]", "Mg": "4 As (3 at 2.58 and 1 at 2.76 Å) [MgAs₄ tetrahedron]", "Ni": "3 As at 2.43 Å and 6 Ca at 3.15 Å [NiAs₃ trigonal plane]", "As1": "3 Ni at 2.43 Å and 6 Ca at 3.15 Å", "As2": "4 Mg (3 at 2.58 and 1 at 2.76 Å) and 3 Ca at 3.04 Å"}, "shortest_distances_of_other_pairs_Å": {"Mg–Mg": 3.08, "Ca–Mg": 3.62}, "lowest_mixture_of_other_formulas": [{"formula": "CaMg2As2", "space_group": "P-3m1", "share_of_atoms": 0.625, "formation_energy_eV_per_atom": -1.137, "structure_is_from": "the Materials Project"}, {"formula": "CaNiAs", "space_group": "P6_3/mmc", "share_of_atoms": 0.375, "formation_energy_eV_per_atom": -0.908, "structure_is_from": "our own calculations"}], "energy_above_that_mixture_meV_per_atom": 45}, "structure": {"cell": {"a": 4.201, "c": 22.575}, "sites": [["Ca", "4e", 0, 0, 0.1612], ["Mg", "4f", "1/3", "2/3", 0.5421], ["Ni", "2c", "1/3", "2/3", 0.25], ["As", "2d", "1/3", "2/3", 0.75], ["As", "4f", "1/3", "2/3", 0.0804]], "relaxed_in": "r²SCAN", "before_relaxation": {"source": "a calculated one, made by putting other elements into a structure from the Materials Project or the Crystallography Open Database and relaxing it with the learned potential PET-OMat", "space_group": "P6_3/mmc", "cell": {"a": 4.234, "c": 22.623}, "sites": [["Ca", "4e", 0, 0, 0.1622], ["Mg", "4f", "1/3", "2/3", 0.5421], ["Ni", "2c", "1/3", "2/3", 0.25], ["As", "2d", "1/3", "2/3", 0.75], ["As", "4f", "1/3", "2/3", 0.0809]]}}, "notes_on_the_results": {"notes": ["Through its 6 As, Ca shares a face with 1 Ca, edges with 6 Ca, 3 Mg and 3 Ni, and corners with 6 Ca (Ca–As–Ca 135°), 6 Mg and 3 Ni. Through its 4 As, Mg shares edges with 3 Ca and 3 Mg, and corners with 6 Ca and 6 Mg (Mg–As–Mg 109°). Through its 3 As, Ni shares edges with 6 Ca, and corners with 6 Ca and 6 Ni (Ni–As–Ni 120°).", "The formation energy is relative to fcc Ca, hcp Mg, ferromagnetic fcc Ni and black As (not its usual form).", "The magnetic order is undecided, since the lowest states are too close to rank with confidence. DFT often gives a metal weak moments that the real one lacks, so this one's may not be real."]}, "run_times": {"relaxation_and_ground_state": ["The learned potential PET-OMat, first guess at the structure, which DFT may not use (16 atoms): 9 s on 4 vCPUs (Intel Xeon).", "r²SCAN single point, 9 runs: from 11 s (16 atoms, 162 k-points, light settings) to 4.7 min (32 atoms, 100 k-points, spin-polarised, light settings) on 4 vCPUs, summing to 13 min.", "r²SCAN single point, 4 runs (spin-polarised, light settings): from 7 s (16 atoms, 200 k-points) to 2.6 min (64 atoms, 72 k-points) on 16 vCPUs, summing to 3.4 min.", "r²SCAN relaxation (16 atoms, 162 k-points, spin-polarised, 4 steps): 10 s on 16 vCPUs (AMD EPYC).", "r²SCAN relaxation (16 atoms, 162 k-points, spin-polarised, 4 steps): 40 s on 4 vCPUs (Intel Xeon 6975P-C).", "r²SCAN single point with band energies (16 atoms, 432 k-points, bands at 78 k-points, spin-polarised): 2.2 min on 4 vCPUs (AMD EPYC).", "Together these used 2.0 vCPU-hours."]}}